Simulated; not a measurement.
{"formula": "Zn3SbBr3", "space_group": "Pm", "property": "relaxed structure and formation energy", "method": {"name": "r²SCAN+rVV10", "program": "dft"}, "notes": ["A learned potential took the relaxation's first steps, and DFT finished it. No distortion of lower symmetry was looked for, except any that an order of spins or orbitals brings, so the crystal may be unstable against one.", "The values with spin–orbit coupling rest on a further run, with no atom moved. All the others leave it out.", "The hull is built from a list of measured and predicted phases of these elements, in the same method. Most of those were relaxed by a learned potential and then loosely by DFT, which in a few left the potential's cell as it was.", "A label such as Zn1 counts that element's sites, in the structure's order.", "The formation energy is relative to hcp Zn, rhombohedral Sb and solid Br₂.", "Our list of phases has no other structure of this formula, so none was compared."], "caution": "Some of these results are doubtful; see the notes after them.", "values": {"formation_energy_eV_per_atom": -0.619, "energy_above_hull_meV_per_atom": 47, "cohesive_energy_eV_per_atom": 2.37, "band_gap_eV": 1.06, "gap_is_direct": true, "least_direct_gap_eV": 1.06, "density_g_per_cm3": 4.45, "volume_Å3_per_atom": 29.7, "magnetic_order": "none", "formation_energy_with_spin_orbit_eV_per_atom": -0.617, "band_gap_with_spin_orbit_eV": 1.04, "least_direct_gap_with_spin_orbit_eV": 1.04, "dimensions_of_bonding": 3, "is_polar": true, "nearest_neighbours_Å": {"Zn–Br": 2.43, "Zn–Sb": 2.52}, "neighbours": {"Zn1 and Zn2": "3 Br at 2.43 to 2.62 Å and 1 Sb at 2.52 to 2.53 Å [ZnBr₃Sb tetrahedron, angles 103 to 127°]", "Zn3": "2 Sb at 2.52 Å and 2 Br at 2.52 and 2.59 Å [ZnSb₂Br₂ tetrahedron, angles 100 to 117°]", "Sb": "4 Zn (3 at 2.52 and 1 at 2.53 Å) [tetrahedron, angles 102 to 117°]", "Br1": "2 Zn at 2.43 Å (101° apart)", "Br2": "3 Zn (1 at 2.59 and 2 at 2.62 Å)", "Br3": "3 Zn (1 at 2.52 and 2 at 2.62 Å)"}, "shortest_distances_of_other_pairs_Å": {"Zn–Zn": 3.75}, "lowest_mixture_of_other_formulas": [{"formula": "ZnBr2", "space_group": "I4_1/acd", "share_of_atoms": 0.643, "formation_energy_eV_per_atom": -1.011, "structure_is_from": "the Materials Project"}, {"formula": "ZnSb", "space_group": "Pbca", "share_of_atoms": 0.286, "formation_energy_eV_per_atom": -0.055, "structure_is_from": "the Materials Project"}, {"formula": "Zn", "share_of_atoms": 0.071}], "energy_above_that_mixture_meV_per_atom": 47}, "structure": {"cell": {"a": 6.877, "b": 4.302, "c": 7.041, "beta": 93.56}, "sites": [["Zn", "1a", 0, 0, 0], ["Zn", "1a", 0.4633, 0, 0.7445], ["Zn", "1b", 0.5281, 0.5, 0.2088], ["Sb", "1a", 0.643, 0, 0.068], ["Br", "1a", 0.1124, 0, 0.679], ["Br", "1b", 0.1513, 0.5, 0.163], ["Br", "1b", 0.5715, 0.5, 0.5669]], "relaxed_in": "r²SCAN+rVV10", "before_relaxation": {"source": "a calculated one, made by putting other elements into a structure from the Materials Project or the Crystallography Open Database and relaxing it with the learned potential PET-OMat", "space_group": "Pm", "cell": {"a": 7.08, "b": 4.409, "c": 7.267, "beta": 90.73}, "sites": [["Zn", "1a", 0, 0, 0], ["Zn", "1a", 0.4766, 0, 0.7344], ["Zn", "1b", 0.5239, 0.5, 0.192], ["Sb", "1a", 0.6401, 0, 0.0518], ["Br", "1a", 0.1312, 0, 0.6876], ["Br", "1b", 0.148, 0.5, 0.1564], ["Br", "1b", 0.57, 0.5, 0.5462]]}}, "notes_on_the_results": {"notes": ["Through their 3 Br, Zn1 and Zn2 each share corners with 5 Zn (Zn–Br–Zn 101 to 117°). Through its 2 Br, Zn3 shares corners with 4 Zn (Zn–Br–Zn 115 to 117°). That count leaves out Sb.", "No moments survive from a start with parallel spins.", "The band gap is direct, at Γ.", "At its size, the gap in r²SCAN+rVV10 is typically 20 to 40% too narrow, by our tests, and can be under half the real one."], "on_the_method": {"known_error": "On compounds with a large volume per atom in our tests, it missed measured formation enthalpies by 0.06 eV per atom and volumes by 1.7% on average. Its competing phases and elements may have used any of our builds. Put on one zero, their energies agreed within 0.13 meV per atom in nine of ten, but about one magnetic run in fifty ended in another state."}}, "run_times": {"relaxation_and_ground_state": ["The learned potential PET-MAD, first guess at the structure, which DFT may not use (7 atoms): 12 s on 4 vCPUs (AMD EPYC).", "r²SCAN+rVV10 single point, 3 runs (7 atoms): from 8 s (32 k-points) to 21 s (192 k-points) on 4 vCPUs (Intel Xeon), summing to 43 s.", "r²SCAN+rVV10 relaxation (7 atoms, 90 k-points, 7 steps): 9 s on 16 vCPUs (Intel Xeon).", "r²SCAN+rVV10 single point with band energies (7 atoms, 48 k-points, bands at 100 k-points): 10 s on 16 vCPUs (Intel Xeon).", "r²SCAN+rVV10 single point with band energies (7 atoms, 48 k-points, bands at 5 k-points): 12 s on 4 vCPUs (Intel Xeon).", "r²SCAN+rVV10+SOC single point with band energies (7 atoms, 32 k-points, bands at 11 k-points): 9 s on 16 vCPUs (Intel Xeon).", "Together these used 12 vCPU-minutes."]}}